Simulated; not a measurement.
{"formula": "Hg2SeS", "space_group": "P3m1", "property": "band gap", "method": {"name": "HSE06, without phonons or spin–orbit coupling, but for the values that name the coupling", "program": "dft", "known_error": "In our tests HSE06 closed several narrow gaps, of up to 0.3 eV, and an optical one of 0.75 eV. A zero can also be false where the real crystal has a lower symmetry."}, "notes": ["The calculation keeps the crystal's symmetry, so it could miss a gap that needs orbitals or charges to order, or atoms to pair."], "caution": "The crystal's structure or ground state is in some doubt; see the notes after the results.", "values": {"band_gap_eV": 0.0, "band_gap_with_spin_orbit_eV": 0.0}, "structure": {"cell": {"a": 4.251, "c": 6.971}, "sites": [["Hg", "1a", 0, 0, 0], ["Hg", "1b", "1/3", "2/3", 0.4777], ["Se", "1a", 0, 0, 0.6174], ["S", "1b", "1/3", "2/3", 0.1117]], "relaxed_in": "r²SCAN+rVV10", "starting_structure": "a calculated one from the Alexandria database"}, "ground_state": {"method": "r²SCAN+rVV10", "program": "dft", "energy_above_hull_meV_per_atom": 43, "band_gap_eV": 0.0, "band_gap_with_spin_orbit_eV": 0.0, "magnetic_order": "none"}, "notes_on_the_results": {"notes": ["The bands touch, cross or nearly do, so any gap is under 0.05 eV.", "The band edges aren't followed once the gap has closed, so how far the bands overlap or have crossed is unknown.", "When HSE06 is made self-consistent with spin–orbit coupling, any gap is still under 0.05 eV.", "The remaining notes are on the crystal's structure and ground state.", "Another structure of this formula, one from the Materials Project in space group P-4m2, lies 5 meV per atom below the crystal.", "The ground state's bands, in r²SCAN+rVV10, touch or overlap only slightly, and that functional can close a real gap."]}, "run_times": {"this_property": ["HSE06 single point (4 atoms, 196 k-points): 31 s on 16 vCPUs (Intel Xeon).", "HSE06+SOC single point with band energies (4 atoms, 196 k-points, bands at 2 k-points): 3.3 min on 16 vCPUs (Intel Xeon).", "Together these used 62 vCPU-minutes."]}}